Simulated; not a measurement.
{"formula": "PtIn6Si2O9", "space_group": "Fm-3m", "property": "Seebeck coefficient against doping and temperature", "of": {"carriers": "holes"}, "method": {"name": "Boltzmann equation at a constant relaxation time, on HSE06's bands with spin–orbit coupling, as our own script fitted them to its levels and r²SCAN's", "program": "The DFT code and BoltzTraP2 26.3.1", "known_error": "In our only tests with gaps over 1 eV in r²SCAN, on three oxides and TiCoSb, whose gaps reach 2.2 eV, it fell short of all 14 measured coefficients, typically by a third."}, "notes": ["BoltzTraP2 interpolated the bands from 57 k-points that symmetry leaves distinct, and misses further points near the edges by about 1 meV.", "Each mass is that of one parabolic band with as many holes and the same conductivity or Seebeck coefficient.", "While one sign of carrier conducts, the coefficient depends on how the relaxation time changes with energy, and not on its length. The second set of values has scattering in proportion to the density of states, which in doped crystals missed measurements by more, nearly always falling short, and sometimes had the wrong sign.", "Doping only moves the Fermi level in the static crystal's bands, which is crude at 10²¹ per cm³. Phonon drag and polarons are left out, and whether the crystal can be so doped or so heated isn't calculated.", "The remaining notes are on the crystal's structure and ground state.", "The gap of an oxide of Zn, Cd, In or tetravalent Sn in r²SCAN is often half the real one."], "caution": "Some of these results are doubtful; see the notes after them.", "values": {"net_doping_per_cm3": [1e+18, 1e+19, 1e+20, 1e+21], "seebeck_coefficient_microvolt_per_K": {"300 K": [732, 533, 337, 151], "600 K": [781, 583, 384, 183], "900 K": [808, 609, 411, 211]}, "seebeck_coefficient_with_scattering_by_density_of_states_microvolt_per_K": {"300 K": [648, 450, 257, 103], "600 K": [766, 568, 372, 187], "900 K": [818, 620, 422, 230]}, "conductivity_over_relaxation_time_1e18_per_ohm_m_s": {"300 K": [0.0084, 0.083, 0.81, 6.8], "600 K": [0.005, 0.05, 0.5, 4.5], "900 K": [0.0038, 0.038, 0.38, 3.5]}, "fermi_level_below_the_valence_band_top_eV": {"300 K": [-0.16, -0.1, -0.04, 0.03], "600 K": [-0.38, -0.26, -0.14, -0.01], "900 K": [-0.61, -0.43, -0.25, -0.06]}, "conductivity_mass_in_electron_masses": {"300 K": [3.4, 3.4, 3.5, 4.2], "600 K": [5.6, 5.6, 5.7, 6.3], "900 K": [7.4, 7.4, 7.4, 8.1]}, "seebeck_mass_in_electron_masses": {"300 K": [6.3, 6.3, 6.3, 6.1], "600 K": [4.6, 4.6, 4.6, 4.1], "900 K": [3.8, 3.8, 3.8, 3.5]}, "highest_power_factor_over_relaxation_time_1e10_W_per_m_K2_s": {"300 K": 16, "600 K": 15, "900 K": 16}, "doping_at_that_power_factor_per_cm3": {"300 K": 7e+20, "600 K": 9e+20, "900 K": 1e+21}, "seebeck_coefficient_at_that_power_factor_microvolt_per_K": {"300 K": 181, "600 K": 197, "900 K": 211}, "gap_of_these_bands_eV": 2.65}, "structure": {"cell": {"a": 9.959}, "sites": [["Pt", "4a", 0, 0, 0], ["In", "24e", 0.2607, 0, 0], ["Si", "8c", 0.25, 0.25, 0.25], ["O", "4b", 0.5, 0.5, 0.5], ["O", "32f", 0.3451, 0.3451, 0.3451]], "relaxed_in": "r²SCAN", "starting_structure": "a guess, made by putting other elements into another crystal's structure, and relaxing or resizing it with learned potentials"}, "ground_state": {"method": "r²SCAN", "program": "dft", "energy_above_hull_meV_per_atom": 0, "magnetic_order": "none"}, "notes_on_the_results": {"notes": ["The bands are r²SCAN's, corrected by a fit to HSE06's own levels at 33 k-points. Near the edges the fit misses a point that is left out of it by about 1 meV, on average.", "The bands have a gap of 2.65 eV, against a gap of 2.16 eV in r²SCAN with spin–orbit coupling.", "Within 0.3 eV of their top, the valence bands have maxima at L (4 valleys), at X (3 valleys, 0.02 eV lower), at L (4 valleys, 0.24 eV lower), at X (3 valleys, 0.25 eV lower) and further off at other points. Valleys with a barrier of under 15 meV between them count as one.", "The highest power factor is sought among the dopings of 10¹⁷ to 10²¹ per cm³ that give the coefficient the carriers' own sign, and leave the Fermi level within 0.5 eV of the gap. At 900 K it is still rising at one of those limits."]}, "run_times": {"this_property": ["r²SCAN+SOC single point with band energies, 4 runs (18 atoms, 4×4×4 k-mesh): from 9 s (bands at 3 k-points) to 29 s (bands at 57 k-points) on 16 vCPUs (AMD EPYC), summing to 68 s.", "Gaussian-process model of a hybrid's correction to the bands, 3 runs: 1 to 2 s each on 4 vCPUs, summing to 4 s.", "HSE06+SOC single point with band energies, 2 runs (18 atoms, 16 k-points, light settings): 88 s (bands at 12 k-points) and 2.1 min (bands at 18 k-points) on 16 vCPUs (AMD EPYC).", "BoltzTraP2, band interpolation and Boltzmann transport (18 atoms, 6 bands, 57 irreducible k-points): 5 s on 4 vCPUs (Intel Xeon).", "BoltzTraP2, band interpolation and search for valleys (18 atoms, 6 bands, 57 irreducible k-points): 2 s on 4 vCPUs (Intel Xeon).", "Together these used 76 vCPU-minutes."]}}